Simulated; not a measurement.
{"guest": "Pt", "face": "Ni(111)", "about": "Pt in place of Ni, from the face inwards. That bears on whether it gathers at the face of a growing film of Ni, or is buried in it.", "method": "Plane-wave PAW DFT in VASP 6.6.1, with its usual datasets at 450 eV. rev-vdW-DF2 made the structures, from the proposals of the learned potential PET-MAD. RPBE, BEEF-vdW and r²SCAN+rVV10 are single points on those, with all lengths scaled to each one's own lattice. The face is an ideal one, in a small cell with no other defect, and energies are electronic unless they say otherwise. The slab is Ni54, 10.1 Å thick with its lowest 18 atoms held, in a cell of 0.48 nm² by 23.6 Å. Its k-mesh is 3×3 for structures and 5×5 for energies, which are extrapolated from a Gaussian smearing of 0.2 eV, and have a dipole correction. The slab is a ferromagnet in every run, and rev-vdW-DF2's nonlocal term has its form for spin. Against rev-vdW-DF2's, lengths are +1.8% in RPBE, +1.2% in BEEF-vdW, -0.6% in r²SCAN+rVV10. The guest is counted from solid Pt, and the atom that it replaces from ferromagnetic solid Ni.", "search": "One Ni atom was replaced in each of 3 of its planes. At each site, PET-MAD relaxed 32 starts up to 1.5 Å off the site, and DFT the lowest one or two that stayed within 2.4 Å of it and left the other atoms on theirs. Any structure in which whole planes of the film had slid was set aside, even if lower, since these values are for the unfaulted film. The guest may be lower between the atoms, on top of the face, or where a neighbour has filled the site, none of which is sought here, and nor is any barrier.", "known_errors": ["Our check against measurements, mostly quoted ones, had only lone atoms in pure metals, with no halogen and only two on a lattice site. It added the interstitials' zero-point energies. For the deepest H's energy against the enthalpy of solution in the bulk, in 14 cases (H), rev-vdW-DF2 was off by a mean 0.11 eV (24% of their mean size), and by 21% in the changes between them, which met our mark. The first figure is 42% in RPBE, 52% in BEEF-vdW and 23% in r²SCAN+rVV10. For the face's state against the deepest, beside the enthalpy of segregation, in 15 cases (C, S, Si and H), rev-vdW-DF2 was off by a mean 0.29 eV (23% of their mean size), and by 56% in the changes between them, which missed our mark. The first figure is 25% in RPBE, 25% in BEEF-vdW and 30% in r²SCAN+rVV10. Those on a lattice site were off by 0.70 eV (50%) and 0.75 eV (79%), against measurements that we had marked beforehand as weak.", "In random samples, the differences between a case's states and tops moved by a mean 0.01 eV (1% of their mean size) and at most 0.10 eV, in 174 cases, with two more k-points each way in rev-vdW-DF2. Lone atoms' formation energies then moved by a mean 0.01 eV (1% of their mean size) and at most 0.14 eV, in 171 cases. The Bader charges' grid wasn't tested.", "Our DFT code, a second code with its own datasets, differed on the energies between states and tops by a mean 0.02 eV (1% of their mean size) and at most 0.14 eV, in 122 cases, and in r²SCAN+rVV10 by a mean 0.02 eV (1% of their mean size) and at most 0.15 eV, in 122 cases. It didn't repeat the formation energies.", "On lattice sites, a larger slab moved those differences in rev-vdW-DF2 by a mean 0.11 eV (13% of their mean size) and at most 0.53 eV, in 18 cases, and the formation energies by a mean 0.09 eV (5% of their mean size) and at most 0.59 eV, in 20 cases.", "Between the atoms, a larger slab moved those differences in rev-vdW-DF2 by a mean 0.08 eV (4% of their mean size) and at most 0.37 eV, in 9 cases, and the formation energies by a mean 0.05 eV (4% of their mean size) and at most 0.20 eV, in 9 cases.", "With three times the starts, on the same potential, 1 of 119 states and 1 of 15 tops were new or over 0.05 eV lower."], "sites": [{"site_under_the_outermost_atoms_Å": 0.0, "the_guest_lies": "in the site", "formation_energy_eV": {"rev-vdW-DF2": -0.51, "RPBE": -0.61, "BEEF-vdW": -0.52, "r²SCAN+rVV10": -0.67, "range": "0.16 eV, 28% of their mean size", "signs": "agree"}, "energy_over_that_at_4.0_Å_eV": {"rev-vdW-DF2": -0.4, "RPBE": -0.4, "BEEF-vdW": -0.4, "r²SCAN+rVV10": -0.46, "range": "0.06 eV, 14% of their mean size", "signs": "agree"}, "in_rev-vdW-DF2": {"move_off_the_site_Å": 0.13, "height_over_the_clean_face's_outermost_atoms_Å": 0.13, "nearest_neighbours_Å": {"Ni": [2.51, 2.51, 2.51, 2.51, 2.51, 2.51, 2.57, 2.57, 2.57]}, "bader_charge_e": -0.53, "largest_move_of_a_film_atom_Å": 0.04, "change_of_the_cell's_moment_μB": -0.3, "it_and_its_neighbours_Å": "Pt 0.00 0.00 0.13; Ni 1.25 -2.17 0.02; Ni 2.50 0.00 0.02; Ni -1.25 -2.17 0.02; Ni 1.25 2.17 0.02; Ni -2.50 0.00 0.02; Ni -1.25 2.17 0.02; Ni 0.00 -1.44 -2.00; Ni 1.25 0.72 -2.00; Ni -1.25 0.72 -2.00"}}, {"site_under_the_outermost_atoms_Å": 2.0, "the_guest_lies": "in the site", "formation_energy_eV": {"rev-vdW-DF2": -0.02, "RPBE": -0.11, "BEEF-vdW": -0.03, "r²SCAN+rVV10": -0.06, "range": "0.09 eV, of values near zero", "signs": "too near zero to tell"}, "energy_over_that_at_4.0_Å_eV": {"rev-vdW-DF2": 0.09, "RPBE": 0.09, "BEEF-vdW": 0.09, "r²SCAN+rVV10": 0.15, "range": "0.06 eV, 57% of their mean size", "signs": "agree"}, "in_rev-vdW-DF2": {"move_off_the_site_Å": 0.06, "height_over_the_clean_face's_outermost_atoms_Å": -1.94, "nearest_neighbours_Å": {"Ni": [2.51, 2.51, 2.51, 2.51, 2.51, 2.51, 2.51, 2.51, 2.52, 2.54, 2.54, 2.54]}, "bader_charge_e": -0.5, "largest_move_of_a_film_atom_Å": 0.11, "change_of_the_cell's_moment_μB": -0.2, "it_and_its_neighbours_Å": "Pt 0.00 0.00 -1.94; Ni 1.25 2.17 -1.97; Ni -1.26 -2.17 -1.97; Ni 2.51 0.00 -1.97; Ni 1.26 -2.17 -1.97; Ni -1.25 2.17 -1.97; Ni -2.51 0.00 -1.97; Ni 0.00 1.46 0.11; Ni -1.27 -0.73 0.11; Ni 1.27 -0.73 0.11; Ni -1.25 0.72 -4.03; Ni 1.25 0.72 -4.03; Ni 0.00 -1.45 -4.03"}}, {"site_under_the_outermost_atoms_Å": 4.0, "the_guest_lies": "in the site", "formation_energy_eV": {"rev-vdW-DF2": -0.1, "RPBE": -0.21, "BEEF-vdW": -0.12, "r²SCAN+rVV10": -0.21, "range": "0.11 eV, 69% of their mean size", "signs": "agree"}, "in_rev-vdW-DF2": {"move_off_the_site_Å": 0.04, "height_over_the_clean_face's_outermost_atoms_Å": -3.97, "nearest_neighbours_Å": {"Ni": [2.51, 2.51, 2.51, 2.51, 2.51, 2.51, 2.53, 2.53, 2.53, 2.53, 2.53, 2.53]}, "bader_charge_e": -0.53, "largest_move_of_a_film_atom_Å": 0.1, "change_of_the_cell's_moment_μB": -0.2, "it_and_its_neighbours_Å": "Pt 0.00 0.00 -3.97; Ni -1.25 2.17 -3.98; Ni -2.51 0.00 -3.98; Ni 1.25 2.17 -3.98; Ni -1.25 -2.17 -3.98; Ni 2.51 0.00 -3.98; Ni 1.26 -2.17 -3.98; Ni -1.25 0.72 -6.05; Ni 1.26 0.72 -6.05; Ni 0.00 -1.45 -6.05; Ni -1.26 -0.73 -1.90; Ni 0.00 1.45 -1.90; Ni 1.26 -0.73 -1.90"}}], "run_times": ["rev-vdW-DF2 single points on a crystal at several volumes in VASP, 2 runs (1 atoms): 353 to 356 s each on 16 vCPUs (AMD EPYC, Intel Xeon).", "RPBE single points on a crystal at several volumes in VASP, 2 runs (1 atoms): 21 to 41 s each on 16 vCPUs (AMD EPYC).", "BEEF-vdW single points on a crystal at several volumes in VASP, 2 runs (1 atoms): 380 to 467 s each on 16 vCPUs (AMD EPYC).", "r²SCAN+rVV10 single points on a crystal at several volumes in VASP, 2 runs (1 atoms): 106 to 132 s each on 16 vCPUs (AMD EPYC).", "a search with the learned potential PET-MAD, 4 runs (54 atoms): 40 to 104 s each on 16 vCPUs (AMD EPYC, Intel Xeon).", "rev-vdW-DF2 relaxation of a slab in VASP, with the learned potential PET-MAD choosing the steps, 5 runs (54 atoms): 1,282 to 2,612 s each on 16 vCPUs (AMD EPYC, Intel Xeon).", "rev-vdW-DF2 single point on a slab in VASP, with Bader's charges by critic2, 4 runs (54 atoms): 2,740 to 4,289 s each on 16 vCPUs (AMD EPYC, Intel Xeon).", "RPBE, BEEF-vdW and r²SCAN+rVV10 single points on a slab in VASP, 3 runs (54 atoms): 10,137 to 14,018 s each on 16 vCPUs (AMD EPYC, Intel Xeon).", "a run of VASP, with no result as it passed its time limit: 54,004 s on 16 vCPUs (Intel Xeon).", "RPBE, BEEF-vdW and r²SCAN+rVV10 single points on a slab in VASP (54 atoms): 7,860 s on 32 vCPUs (AMD EPYC)."]}